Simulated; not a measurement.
{"formula": "NaInSn2I6", "space_group": "R3", "property": "Bader charges", "method": {"name": "r²SCAN+rVV10, with Bader's analysis of the density", "program": "our DFT code", "known_error": "In our tests on over 100 crystals, our DFT code's and VASP's mean charges of an element differed by 0.01 e in the median, and by about 0.3 e at most, in perchlorates, where our DFT code's match a calculation with all the electrons."}, "notes": ["A Bader charge is not an oxidation state: in a salt it's usually smaller, and in an alloy it also counts how the atoms share the space.", "Our own script averages the atoms' charges, and gives any maximum of the density on a bond between two like atoms of a non-metal or metalloid to those atoms.", "The values leave out spin–orbit coupling.", "The remaining notes are on the crystal's structure and ground state.", "The gap of a halide in r²SCAN+rVV10 is typically 25 to 35% too narrow, by our tests.", "With spin–orbit coupling a gap in r²SCAN+rVV10 is usually too narrow, so it needn't be nearer the real one than the gap without."], "structure": {"cell": {"a": 8.06, "c": 22.04}, "sites": [["Na", "3a", 0, 0, 0], ["In", "3a", 0, 0, 0.4938], ["Sn", "3a", 0, 0, 0.1899], ["Sn", "3a", 0, 0, 0.685], ["I", "9b", 0.0151, 0.3336, 0.2652], ["I", "9b", 0.0508, 0.7095, 0.762]], "relaxed_in": "r²SCAN+rVV10", "starting_structure": "a calculated one from the Alexandria database"}, "values": {"mean_charges_e": {"Na": 0.87, "In": 0.65, "Sn": 0.99, "I": -0.58}, "mean_basin_volumes_Å3": {"Na": 10.4, "In": 32.3, "Sn": 25.2, "I": 52.2}}, "ground_state": {"method": "r²SCAN+rVV10", "program": "our DFT code", "energy_above_hull_meV_per_atom": 51, "magnetic_order": "none"}, "run_times": {"this_property": ["Our DFT code, r²SCAN+rVV10 single point with Bader charges (10 atoms, 100 k-points): 60 s on 4 vCPUs (Intel Xeon)."]}}